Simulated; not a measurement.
{"formula": "Cs2Rb3KCl6", "space_group": "C2/m", "property": "effective masses", "method": {"name": "r²SCAN+rVV10 without spin–orbit coupling or phonons, as the bare bands' conductivity masses, averaged over each edge's carriers at 300 K", "program": "The DFT code and BoltzTraP2 26.3.1", "known_error": "We have no test on bands as narrow as its holes', whose masses depend strongly on the functional, and whose real carriers often hop as small polarons, while in our tests the electrons' masses of 12 semiconductors were 8% off HSE06's."}, "notes": ["A carrier's mass is the harmonic mean over directions.", "The distance to the next band is the least at one k-point, among the states within 0.1 eV of the edge.", "The remaining notes are on the crystal's structure and ground state.", "The gap of a halide in r²SCAN+rVV10 is typically 25 to 35% too narrow, by our tests."], "structure": {"cell": {"a": 20.433, "b": 4.674, "c": 9.422, "beta": 103.32}, "sites": [["Cs", "4i", 0.3344, 0, 0.1663], ["Rb", "2a", 0, 0, 0], ["Rb", "4i", 0.3322, 0, 0.6613], ["K", "2c", 0, 0, 0.5], ["Cl", "4i", 0.1622, 0, 0.572], ["Cl", "4i", 0.1625, 0, 0.0965], ["Cl", "4i", 0.4957, 0, 0.7378]], "relaxed_in": "r²SCAN+rVV10", "starting_structure": "a calculated one from the Alexandria database"}, "values": {"electron_mass_mₑ": 0.43, "electron_masses_by_direction_mₑ": {"at 2° from the normal to the ab plane": 0.44, "across that direction": 0.43}, "electron_density_of_states_mass_mₑ": 0.43, "effective_density_of_conduction_states_at_300_K_per_cm3": 7e+18, "conduction_bottom_at": "Γ", "distance_to_the_next_conduction_band_eV": 0.64, "hole_mass_mₑ": 6.3, "hole_masses_by_direction_mₑ": {"at 5° from a": 4.5, "along b": 7.7, "at 5° from the normal to the ab plane": 8.2}, "hole_density_of_states_mass_mₑ": 14, "effective_density_of_valence_states_at_300_K_per_cm3": 1.3e+21, "valence_top_at": "Γ", "distance_to_the_next_valence_band_eV": 0.0}, "ground_state": {"method": "r²SCAN+rVV10", "program": "dft", "energy_above_hull_meV_per_atom": 28, "magnetic_order": "none"}, "notes_on_the_results": {"notes": ["The interpolation failed our checks on a uniform k-mesh of 135 points, so these masses are from one of 405, with any finer points near the band edges."]}, "run_times": {"this_property": ["r²SCAN+rVV10 single point with band energies, 11 runs (12 atoms, 25 k-points): from 8 s (bands at 27 k-points) to 70 s (bands at 761 k-points) on 16 vCPUs (Intel Xeon), summing to 4.5 min.", "r²SCAN+rVV10 single point with band energies, 2 runs (12 atoms, 25 k-points, bands at 1 k-point): 14 to 15 s each on 4 vCPUs (Intel Xeon).", "BoltzTraP2, band interpolation and Boltzmann transport (12 atoms, 16 bands, 458 irreducible k-points): 7 s on 4 vCPUs (AMD EPYC).", "BoltzTraP2, band interpolation and Boltzmann transport (12 atoms, 16 bands, 1,642 irreducible k-points): 2.1 min on 32 vCPUs (AMD EPYC).", "Together these used 2.4 vCPU-hours."]}}